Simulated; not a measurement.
{"fragment": "SiH3", "formula": "SiH3", "covered_by": "CH2CHCH2*, 3 in the cell, or 2.9 a nm²", "face": "δ-Ni₂Si(100)", "about": "Part of a network of reactions for the thermal atomic layer deposition of Ni2Si on itself. The slab was cut from the crystal at rev-vdW-DF2's lattice (a = 5.016, b = 3.715, c = 7.040 Å), and is 6.9 Å thick, with its lowest 44% of atoms held and Ni outermost. In rev-vdW-DF2 it had the lowest surface energy, by only 1 to 3%, of 57 endings of 9 low-index faces that aren't polar, each in its smallest cell, at chemical potentials midway between those of the film's equilibria with its two neighbouring solids. In rev-vdW-DF2's tests of this slab with Cl, CO and an adatom, a finer k-mesh than the energies' moved an energy of adsorption by up to 0.007 eV (0.5%), a wider cell (where the site was the same) by 0.009 eV (0.7%), and more held layers by 0.07 eV (5.0%), where the percentages are of those energies' mean size. The film is taken to be this form of the crystal, though it may grow in another, or be amorphous.", "method": "Plane-wave PAW DFT in our DFT code. rev-vdW-DF2 made the structures and vibrations, from starts that learned potentials proposed, and r²SCAN+rVV10, optB88-vdW and RPBE are single points on those structures. optB88-vdW is close kin to rev-vdW-DF2, so their agreement shows little. RPBE has no dispersion, so it binds large fragments too weakly, to the slab and to each other. A star marks what is adsorbed. Energies are electronic, with no zero-point energy unless they say so. PET-MAD ran with D3 dispersion. The slab is Ni48Si24, with its lowest 32 atoms held, in a cell of 1.05 nm² by 22.5 Å, with a dipole correction. Its k-mesh is 2×2 shifted for structures and 3×3 for energies, which are extrapolated from a Gaussian smearing of 0.2 eV. Each energy had a search for lower electronic states. rev-vdW-DF2's also tested for a magnet, and the other methods have spin only where it found one. In a bond or a structure the slab's atoms are marked (s) and the layer's (l), and z is from the slab's highest atom under the layer alone. Atoms count as bonded within 1.22 times the sum of their covalent radii plus 0.1 Å, and hollows of different stacking aren't told apart. Wavenumbers are with the slab held still, so by the reduced mass the stretch of a bond to one of its atoms is too low, by up to about half where that atom is much the lighter. The layer is held still too, so the stretch of a heavy atom's bond to one of its light atoms can be several times too low. The layer's copies are spectators, and whatever the equation names is added to them. Every structure has that same count, which stay whole on the slab but are arranged anew, and its energy is taken against the layer alone, as its own search arranged it, which needn't be the lowest way. What is added can squeeze the spectators into the rest of a small cell, which can cost more than on a wide face at this coverage. Only a metal atom that is added, bare or in a complex, may bond to spectators, and not if one of its ligands is their like. Any other bond to one counts as another species, and so as another step. Whether such a layer would form, or last at a process's temperature, isn't tested here.", "the_layer_alone_in_rev-vdW-DF2": {"copies_by_their_bonds": {"C to 1 Ni (×3)": 3}}, "known_errors": ["Against 9 binding energies of H, O and small molecules on Ru, Rh and Ir, derived from measurements, the mean absolute error was 0.33 eV (29% of the mean size) in rev-vdW-DF2, 0.49 (43%) in r²SCAN+rVV10, 0.33 (29%) in optB88-vdW and 0.29 (25%) in RPBE. In rev-vdW-DF2, all of them were too strong. RPBE's error is mostly that of NH₃ and two alkanes, which it binds too weakly or not at all. In rev-vdW-DF2, 7 differences between them of over 0.2 eV (0.61 on average) were 25% off, and 100% had the right sign. So rev-vdW-DF2 missed our pass mark (0.2 eV and 25%, with differences under 50% off and 85% right in sign). Trends between faces are barely tested. No measured case had a halogen, a precursor or a large ligand, or was on Mo or a compound.", "That check is of clean faces. Among spectators only two values were checked, water's binding among O on Ru and CO's barrier to burning among O on Rh (with 0.44 of a layer, against the measured 0.5), and the mean absolute error was 0.18 eV (20% of the mean size) in rev-vdW-DF2, 0.33 (37%) in r²SCAN+rVV10, 0.18 (21%) in optB88-vdW and 0.27 (30%) in RPBE. These are too few for a pass.", "A lower arrangement may exist. A fragment that is no step's reactant has seldom had such a start.", "Of 161 random states and tops on covered faces, a search twice as long from another seed found one lower by over 0.1 eV for 29 (18%), by 1.12 eV at most, and only a higher one for 25. It found one for 1 of the 2 that had none.", "In 14 random cases with no spin in the narrower cells, VASP's r²SCAN+rVV10 gave the saddles' heights over their two ends within 0.008 eV of this program's on average (1.0% of their mean size), and 0.04 eV at worst."], "search": "The learned potential PET-MAD relaxed 64 starts, and then 32 changes to the lowest. Some were set aside, as it bonded to a spectator (10 starts). Another learned potential relaxed the lowest again. DFT relaxed 5 of the proposed structures.", "reaction": "SiH4(g) → SiH3* + 0.5 H2(g)", "its_energy_eV": {"covered": {"rev-vdW-DF2": -1.1, "r²SCAN+rVV10": -1.31, "optB88-vdW": -1.02, "RPBE": -0.36, "range": "0.95 eV, 100% of their mean size (0.29 eV without RPBE)", "signs": "agree"}, "clean": {"rev-vdW-DF2": -1.87, "r²SCAN+rVV10": -2.19, "optB88-vdW": -1.64, "RPBE": -1.3}}, "rise_from_the_clean_face_eV": {"rev-vdW-DF2": 0.77, "r²SCAN+rVV10": 0.88, "optB88-vdW": 0.62, "RPBE": 0.94, "range": "0.32 eV, 40% of their mean size (0.26 eV without RPBE)", "signs": "agree"}, "in_rev-vdW-DF2": {"bonded": "Si to 2 Ni; H to 1 Ni", "bonded_on_the_clean_face": "Si to 3 Ni; H to 1 Ni (×2)", "bonds_to_the_slab_Å": {"Si1–Ni(s)": [2.24, 2.32], "H4–Ni(s)": [1.63]}, "own_bonds_Å": {"Si1–H2": 1.5, "Si1–H3": 1.5, "Si1–H4": 1.67}, "bader_charge_e": 0.06, "bader_charges_e": {"Si1": 1.89, "H2": -0.65, "H3": -0.65, "H4": -0.53}, "work_function_eV": {"the_layer_alone": 4.24, "with_it": 4.3}, "wavenumbers_cm-1": "129 181 311 414 479 604 731 937 1192 1468 2094 2107", "to_the_nearest_spectators_Å": ["H2–H(l) 2.11", "Si1–H(l) 2.98", "Si1–H(l) 4.17"], "structure_Å": "Si1 0.00 0.00 1.46; H2 -0.63 1.09 2.28; H3 1.07 -0.58 2.33; H4 -1.16 -1.19 1.60; Ni(s) 0.52 0.50 -0.67; Ni(s) -1.21 -1.31 -0.03; H(l) -2.70 1.51 2.33; H(l) 0.30 -2.90 2.08; H(l) 2.46 3.24 2.38"}, "run_times": ["a search for a fragment's layers with the learned potential PET-MAD (152 atoms): 7,235 s on 16 vCPUs (AMD EPYC).", "anneals by molecular dynamics, and relaxations with a learned potential, and not DFT (96 atoms): 108 s on one shared H100.", "relaxations with a learned potential, and not DFT, 2 runs (96 to 100 atoms): 1 to 2 s each on one shared H100.", "rev-vdW-DF2 relaxation of a slab in our DFT code, 10 runs (96 to 100 atoms): 64 to 288 s each on 16 vCPUs (AMD EPYC).", "rev-vdW-DF2 single point on a slab in our DFT code, with a search for lower electronic states, 4 runs (96 to 100 atoms): 37 to 680 s each on 16 vCPUs (AMD EPYC, Intel Xeon).", "a search for a fragment's poses with the learned potential PET-MAD (76 atoms): 239 s on 16 vCPUs (AMD EPYC).", "a search for a fragment's poses among spectators with the learned potential PET-MAD (100 atoms): 549 s on 16 vCPUs (Intel Xeon).", "r²SCAN+rVV10 single point on a slab in our DFT code, with a search for lower electronic states, 2 runs (96 to 100 atoms): 152 to 173 s each on 16 vCPUs (AMD EPYC).", "optB88-vdW single point on a slab in our DFT code, with a search for lower electronic states, 2 runs (96 to 100 atoms): 49 to 81 s each on 16 vCPUs (AMD EPYC).", "RPBE single point on a slab in our DFT code, with a search for lower electronic states, 2 runs (96 to 100 atoms): 49 to 104 s each on 16 vCPUs (AMD EPYC, Intel Xeon).", "rev-vdW-DF2 force constants of an adsorbate by finite differences in our DFT code (100 atoms): 249 s on 16 vCPUs (AMD EPYC)."]}